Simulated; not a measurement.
{"formula": "BaCa2Zn4", "space_group": "Immm", "property": "optical response and colour of a metal", "method": {"name": "r²SCAN", "program": "dft", "known_error": "In our tests on 21 metals, its reflectance near 633 nm missed the measured one by 4 percentage points in the median, but by 19 to 28 in copper, TiN and AuAl₂, and in an earlier test by 38 in VN."}, "notes": ["The spectrum is that of independent particles, without local fields or spin–orbit coupling. The free electrons' damping isn't calculated, but taken as 0.1 eV. The transitions between bands are smeared by 0.1 eV, and their lifetimes, which would smooth peaks and dips, are left out.", "A reflectance is a flat surface's at normal incidence, and the colour is that of its mirror reflection in daylight. They and ε are means over polarisations. The film is free-standing and has that mean ε, and the sunlight is AM1.5G. The sphere is far smaller than the wavelength, and a value for a range is a mean over photon energy. The dip is the lowest clear local minimum from 390 to 750 nm, and its place is only rough.", "The lowest plasmon is taken as the first energy at which ε₁ rises through zero with an ε₂ under 2, or under 5 if that zero is sharp. The strongest peak of energy loss can lie far higher. Over 8 eV ε₁ often grazes zero, so the plasmon can be many eV wide, and another zero could have counted. Its energy hasn't been tested against measurement."], "values": {"unscreened_plasma_energy_of_free_electrons_eV": 4.26, "least_unscreened_plasma_energy_over_polarisations_eV": 3.67, "polarisation_of_plasmon_and_onset": "along b", "lowest_plasmon_eV": 9.8, "interband_onset_eV": null, "reflectance_percent": {"450 nm": 62, "550 nm": 69, "633 nm": 72, "650 nm": 72}, "permittivity_at_633_nm": {"ε1": -13, "ε2": 10}, "dip_in_reflectance": {"wavelength_nm": 740, "reflectance_percent": 67}, "interband_ε2": {"0.5 eV": 82, "0.75 eV": 50, "1 eV": 27, "1.25 eV": 20, "1.5 eV": 15, "2 eV": 9.0, "3 eV": 3.2, "5 eV": 4.1}, "plasmonic_quality_−ε1/ε2_at_633_nm": 1.3, "colour_CIELAB": {"L*": 87, "a*": 0, "b*": 6, "C*": 6}, "sunlight_absorbed_by_an_opaque_piece_percent": 29, "daylight_through_a_10_nm_film_percent": 44, "width_of_hyperbolic_range_eV": 0.0, "absorption_of_a_small_sphere_in_water_um2_per_um3": {"400 to 700 nm": 38, "700 to 1350 nm": 5.6}, "mean_interband_ε2_from_800_to_2500_nm": 35}, "structure": {"cell": {"a": 4.352, "b": 4.399, "c": 19.946}, "sites": [["Ba", "2a", 0, 0, 0], ["Ca", "4j", 0.5, 0, 0.3091], ["Zn", "4i", 0, 0, 0.4229], ["Zn", "4j", 0.5, 0, 0.1432]], "relaxed_in": "r²SCAN", "starting_structure": "a calculated one from the Alexandria database"}, "ground_state": {"method": "r²SCAN", "program": "dft", "energy_above_hull_meV_per_atom": 60, "magnetic_order": "none"}, "notes_on_the_results": {"notes": ["The free electrons' plasma energy is 4.26 eV (4.2 along a, 4.8 along b and 3.7 along c). The plasmon is given for light polarised along b, where the crystal conducts best. With the transitions between bands, the lowest plasmon lies at 9.80 eV, where that polarisation's ε₁ rises through zero and ε₂, with the free electrons' part, is 0.47.", "Up to 8 eV, the mean ε₂ of the transitions between bands has a local peak of 4.2 at 5.1 eV. For light polarised along b, the ε₂ of the transitions between bands is already over 1 at 0.3 eV, the lowest energy that is looked at, so no onset is given. A clear window, in which it stays under 1 just above the plasmon, is looked for only where the plasmon lies under 5 eV.", "At 633 nm, by axis, ε is −6.8 + 8.0i along a, −17 + 9.0i along b and −15 + 13i along c. Depending on the polarisation, it reflects 62% along a, 81% along b and 73% along c, a contrast of 19 points.", "Between 0.5 and 5 eV, a small sphere of it in water absorbs with its most prominent peak at 3.15 eV, where its cross-section for each volume is 101 μm² per μm³ and ε is −3.9 + 2.5i for the polarisation that absorbs most. The sphere's plasmon needs ε₁ near −3.5 and a small ε₂.", "From 4.04 eV to 5.39 eV, ε₁ is negative for one polarisation and positive for another. But to count as hyperbolic it has to be larger in size than ε₂ in both, and no such range is 0.05 eV wide. Within that stretch it comes nearest at 5.00 eV, where ε is 0.50 + 3.9i along a, −0.78 + 4.0i along b and −0.45 + 4.4i along c."]}, "run_times": {"this_property": ["r²SCAN single point with independent-particle optics (7 atoms, 392 k-points, 196-point k-mesh for the optics, 110 bands, k·p interpolation between the k-points): 81 s on 4 vCPUs (AMD EPYC)."]}}